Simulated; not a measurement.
{"material": "amorphous Sn₇₃Ge₁₅Zn₁₂ oxide", "family": "amorphous oxide semiconductors", "design": {"base": "Sn", "second": "Zn", "second_percent": 12, "third": "Ge", "third_percent": 15, "fourth": null, "fourth_percent": 0}, "nominal_atomic_percent": {"Ge": 5.21, "O": 65.28, "Sn": 25.35, "Zn": 4.17}, "method": "One cell of this glass, which learned potentials quenched from the melt and DFT then relaxed. One cell's values scatter about the glass's. Springs kept the hot anions from pairing. So fast a quench leaves more disorder than a real glass has, and the composition may really crystallise or unmix. VASP then calculated the cells in r²SCAN+rVV10 at one k-point, without spin. A cell counts as relaxed if no force is over 0.15 eV/Å. A learned potential proposes how the ions follow a strain or a field, and directions in which it slides are pinned. That can leave one cell's modulus a fifth too high. The moduli are Voigt's averages, an upper bound. Neighbours are counted within 1.32 times the cation's usual distance to its three nearest anions, and their means are over the cations. The mean bond length averages each kind of bond's median. The formation energy is from the elements' crystals and molecules, whose runs had their own cutoff and k-meshes, with no correction. The electrons' responses are plain r²SCAN's. ε∞ is from our DFT code, by perturbation theory on a 3×3×3 mesh, with the cells as VASP had relaxed them. The ions' part of κ is VASP's, with Born charges from a finite field at one k-point. The spectrum is VASP's, of independent electrons on a 3×3×3 mesh, with the empty bands raised by HSE06's shift. Tauc's line is fitted where α is 30,000 to 200,000 per cm, and no gap is given where it ends well below the cells' lowest transitions. The index is at 633 nm, from our DFT code's ε∞, with that spectrum's dispersion.", "check_against_measurements": {"summary": "Against measurements on dense films and bulk glasses of oxides and oxynitrides, this method's mean error, and its root-mean-square error in a change, were: density 1% low and 5% (45 cases); Young's modulus 18% low and 21% (29 cases); index 1% high and 3% (34 cases); dielectric constant κ 3% low and 37% (76 cases); Tauc gap 13% low and 23% (31 cases, and 1 with no value). Over amorphous materials of all sorts, they were 1% high and 2% for 50 bond lengths, and 1% high and 13% for 53 coordination numbers. No formation energy or thermal conductivity was compared. Those cases had ε∞ from VASP's finite field at one k-point, so the index and κ with our DFT code's ε∞ haven't been compared with measurements.", "properties": {"density": {"bar": "met", "least_change_taken_as_resolved": "12%"}, "Young's modulus": {"bar": "missed, with an error in a change of 21% (23% among films), against a bar of 11% and 64% for predicting no change", "least_change_taken_as_resolved": "26%"}, "refractive index": {"bar": "missed, with an error in a change of 4.1% among films, against a bar of 3.5% and 19% for predicting no change", "least_change_taken_as_resolved": "7%"}, "dielectric constant κ": {"bar": "missed, with an error in a change of 37% (45% among films), against a bar of 15% and 90% for predicting no change", "least_change_taken_as_resolved": "57%"}, "mean bond length": {"bar": "missed, with an error in a change of 2.7% among films, against a bar of 2% and 22% for predicting no change", "least_change_taken_as_resolved": "4%"}, "mean coordination number": {"bar": "missed, with an error in a change of 13% (15% among films), against a bar of 10% and 69% for predicting no change", "least_change_taken_as_resolved": "17%"}}}, "atoms_in_the_cell": {"Ge": 6, "O": 66, "Sn": 25, "Zn": 4}, "density_g_per_cm3": 6.086, "youngs_modulus_gpa": 121.51, "mean_coordination": 5.543, "mean_bond_length_angstrom": 2.033, "formation_energy_ev_per_atom": -1.711, "static_dielectric_constant": 13.891, "refractive_index": 2.072, "tauc_gap_ev": 2.465, "bulk_modulus_gpa": 105.659, "shear_modulus_gpa": 46.437, "electronic_dielectric_constant": 4.089, "hse06_gap_between_levels_at_gamma_ev": 2.261, "failures": [], "structure_from_the_learned_potential": {"cubic_cell_side_angstrom": 10.902, "positions_angstrom": {"Ge": [[4.895, 6.591, 5.3], [0.307, 0.81, 7.727], [2.385, 9.188, 1.203], [7.659, 3.432, 0.645], [4.118, 4.56, 8.808], [9.155, 8.105, 0.683]], "O": [[6.899, 0.028, 9.301], [8.534, 4.929, 0.542], [4.049, 6.301, 9.235], [7.363, 2.162, 7.373], [9.452, 8.716, 2.309], [1.651, 0.655, 6.419], [10.762, 1.806, 0.864], [7.061, 10.009, 6.53], [5.589, 3.75, 8.352], [2.003, 7.662, 8.095], [5.598, 8.03, 4.7], [2.574, 3.309, 3.51], [4.051, 9.522, 1.435], [9.418, 6.133, 3.434], [10.841, 8.569, 4.778], [0.005, 4.221, 1.861], [1.391, 5.216, 10.074], [4.41, 10.868, 4.959], [4.511, 1.246, 7.426], [4.741, 6.712, 1.007], [5.377, 8.671, 9.993], [1.575, 10.544, 0.412], [2.546, 2.144, 0.984], [8.273, 4.636, 7.675], [8.121, 9.197, 4.393], [5.903, 5.811, 6.46], [8.202, 2.644, 2.158], [1.479, 8.759, 2.616], [3.165, 10.297, 8.911], [8.266, 8.287, 8.132], [1.457, 1.909, 8.88], [9.709, 1.007, 8.959], [10.486, 6.912, 1.04], [7.416, 0.768, 4.179], [3.774, 4.144, 10.498], [8.602, 10.847, 0.871], [4.635, 5.609, 3.746], [4.598, 1.518, 10.314], [6.495, 9.936, 2.518], [10.278, 3.846, 9.435], [0.584, 10.306, 8.852], [3.166, 6.344, 5.626], [1.932, 0.732, 3.47], [10.095, 10.88, 6.356], [5.49, 3.105, 5.234], [7.585, 8.104, 0.035], [10.719, 2.885, 3.984], [5.116, 2.035, 2.668], [2.181, 6.001, 1.995], [2.294, 7.958, 10.697], [4.739, 8.868, 7.389], [10.178, 0.302, 3.727], [10.048, 6.67, 9.464], [8.581, 7.081, 5.878], [7.569, 2.572, 10.04], [0.3, 5.564, 7.098], [6.88, 7.277, 2.404], [2.276, 9.173, 5.744], [6.009, 4.011, 0.928], [1.008, 6.229, 4.406], [10.586, 8.118, 7.215], [8.318, 3.246, 5.016], [10.592, 2.541, 7.125], [7.183, 4.658, 3.385], [2.874, 4.182, 7.657], [10.23, 9.11, 10.597]], "Sn": [[0.03, 7.404, 3.037], [1.342, 7.343, 6.131], [9.296, 6.366, 7.585], [5.862, 8.592, 1.119], [3.007, 5.921, 0.206], [9.331, 4.162, 3.295], [8.953, 9.116, 6.26], [3.67, 8.312, 9.028], [8.911, 2.777, 8.465], [6.696, 3.948, 6.518], [1.013, 3.965, 8.236], [10.269, 0.245, 10.746], [5.946, 5.594, 2.158], [0.905, 10.414, 4.705], [6.683, 2.608, 3.732], [2.677, 0.971, 10.201], [1.043, 2.338, 2.394], [8.523, 10.528, 2.799], [5.889, 1.617, 8.77], [0.392, 8.308, 9.117], [10.496, 5.117, 0.1], [3.501, 10.592, 6.803], [6.565, 9.267, 8.394], [2.624, 5.224, 3.778], [6.174, 9.989, 4.645]], "Zn": [[9.623, 1.717, 5.177], [4.433, 2.696, 0.988], [7.884, 7.211, 4.061], [3.705, 1.494, 3.844]]}}, "structure_relaxed_by_dft": {"cubic_cell_side_angstrom": 10.881, "positions_angstrom": {"Ge": [[4.885, 6.584, 5.299], [0.308, 0.798, 7.693], [2.367, 9.183, 1.218], [7.653, 3.415, 0.648], [4.116, 4.549, 8.79], [9.126, 8.072, 0.67]], "O": [[6.896, 0.018, 9.292], [8.522, 4.92, 0.552], [4.065, 6.292, 9.211], [7.352, 2.14, 7.35], [9.424, 8.707, 2.291], [1.646, 0.634, 6.38], [10.721, 1.832, 0.844], [7.05, 9.985, 6.524], [5.583, 3.729, 8.335], [2.001, 7.623, 8.082], [5.612, 8.013, 4.686], [2.572, 3.302, 3.508], [4.037, 9.498, 1.448], [9.385, 6.123, 3.447], [10.797, 8.556, 4.778], [0.016, 4.22, 1.87], [1.393, 5.219, 10.041], [4.398, 10.841, 4.94], [4.518, 1.221, 7.405], [4.73, 6.707, 1.0], [5.35, 8.675, 9.977], [1.556, 10.536, 0.416], [2.536, 2.146, 0.973], [8.254, 4.628, 7.675], [8.113, 9.187, 4.382], [5.889, 5.794, 6.459], [8.198, 2.638, 2.17], [1.455, 8.766, 2.64], [3.152, 10.269, 8.886], [8.251, 8.259, 8.131], [1.469, 1.906, 8.838], [9.696, 0.997, 8.937], [10.472, 6.895, 1.046], [7.406, 0.777, 4.18], [3.759, 4.132, 10.481], [8.573, 10.852, 0.864], [4.621, 5.612, 3.729], [4.593, 1.514, 10.291], [6.478, 9.926, 2.506], [10.26, 3.832, 9.421], [0.592, 10.275, 8.818], [3.155, 6.332, 5.623], [1.947, 0.718, 3.431], [10.056, 10.868, 6.348], [5.463, 3.095, 5.23], [7.555, 8.092, 0.01], [10.71, 2.879, 3.992], [5.115, 2.027, 2.664], [2.184, 5.996, 1.995], [2.268, 7.954, 10.679], [4.729, 8.829, 7.361], [10.177, 0.302, 3.696], [10.026, 6.653, 9.464], [8.558, 7.064, 5.871], [7.564, 2.556, 10.02], [0.288, 5.549, 7.077], [6.883, 7.263, 2.374], [2.278, 9.129, 5.715], [6.002, 4.001, 0.924], [0.997, 6.218, 4.397], [10.567, 8.107, 7.219], [8.306, 3.253, 5.026], [10.575, 2.542, 7.101], [7.163, 4.657, 3.391], [2.874, 4.165, 7.629], [10.2, 9.096, 10.576]], "Sn": [[0.006, 7.395, 3.039], [1.328, 7.319, 6.129], [9.263, 6.363, 7.589], [5.848, 8.583, 1.114], [3.0, 5.918, 0.202], [9.323, 4.157, 3.307], [8.947, 9.1, 6.242], [3.661, 8.292, 9.003], [8.898, 2.763, 8.441], [6.688, 3.934, 6.507], [1.01, 3.953, 8.207], [10.244, 0.248, 10.726], [5.936, 5.587, 2.147], [0.925, 10.369, 4.65], [6.671, 2.61, 3.731], [2.672, 0.973, 10.172], [1.035, 2.324, 2.386], [8.506, 10.517, 2.789], [5.886, 1.605, 8.754], [0.409, 8.287, 9.12], [10.485, 5.1, 0.103], [3.488, 10.561, 6.78], [6.556, 9.239, 8.378], [2.615, 5.217, 3.776], [6.171, 9.982, 4.637]], "Zn": [[9.611, 1.708, 5.185], [4.428, 2.685, 0.99], [7.831, 7.2, 4.066], [3.697, 1.519, 3.853]]}}, "run_times": ["r²SCAN response to a field in our DFT code, 4 runs (98 to 101 atoms): 27 to 34 s each on one H100."]}